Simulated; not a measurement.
{"formula": "LaNbO4", "space_group": "I4_1/a", "property": "phonon spectrum", "method": {"name": "harmonic phonons by finite displacements in r²SCAN", "program": "The DFT code for the forces and phonopy 4.13 for the interpolation, with our own scripts for the force constants and sums", "known_error": "In our tests of r²SCAN on insulators without moments, the highest optical frequency at Γ, without any longitudinal shift, was typically 1.3% from the measured one (91 crystals) and the entropy at 298 K 1.2% (62), with nine in ten within about 6 and 4%, but one soft polar mode was 30% too low."}, "notes": ["The force constants are from frozen waves at 4 distinct wavevectors, on a superlattice that is at least 10 Å across.", "The LO–TO splitting is from Born charges and ε∞ found by perturbation theory with r²SCAN.", "The optical frequencies at Γ are without the shift of the longitudinal modes.", "The sums over the modes are given whether or not the crystal survives to each temperature, and leave out anharmonicity and thermal expansion.", "An instability between the calculated wavevectors could be missed, as could a weak one to a uniform strain.", "The Debye temperature is that of a Debye spectrum with the same mean frequency, and can lie far from the usual one, which rests on the sound waves.", "The dispersion's lines are in the reciprocal axes of the conventional cell, and run from Γ up to the wave that doubles the primitive cell. A point with * is interpolated, which is least sure for the lowest branches, and can make a real mode imaginary. At ζ = 0 the longitudinal modes have their shift for that direction.", "Wavevectors q are in the reciprocal axes of the conventional cell.", "The remaining notes are on the crystal's structure and ground state.", "In a wide-gap oxide of Ti, V, Nb, Ta, Mo or W, the gap in r²SCAN is typically 0 to 15% below the measured edge of absorption, by our tests."], "structure": {"origin_choice": 2, "cell": {"a": 5.406, "c": 11.625}, "sites": [["La", "4a", 0, 0.25, 0.125], ["Nb", "4b", 0, 0.25, 0.625], ["O", "16f", 0.1609, 0.0067, 0.7109]], "relaxed_in": "r²SCAN", "starting_structure": "a calculated one from the Materials Project"}, "values": {"has_imaginary_modes": false, "highest_frequency_cm-1": 822, "optical_frequencies_at_gamma_cm-1": [88, 122, 122, 130, 130, 150, 164, 164, 170, 181, 181, 204, 217, 253, 293, 293, 305, 314, 314, 324, 385, 385, 388, 417, 479, 639, 646, 646, 662, 662, 696, 802, 807], "highest_longitudinal_frequency_at_gamma_cm-1": 822, "frequencies_at_zone_boundary_cm-1": {"q = (1/2, 0, 1/2)": [42, 81, 97, 113, 114, 133, 143, 144, 155, 158, 168, 178, 182, 197, 199, 213, 258, 278, 286, 310, 343, 346, 349, 367, 392, 399, 406, 437, 633, 638, 657, 662, 708, 805, 806, 810], "q = (0, 0, 1)": [62, 62, 85, 85, 94, 94, 118, 118, 148, 148, 173, 173, 182, 182, 223, 223, 245, 245, 311, 311, 353, 353, 369, 369, 383, 383, 438, 438, 640, 640, 669, 669, 750, 750, 807, 807], "q = (1/2, 1/2, 0)": [79, 79, 100, 100, 115, 115, 135, 135, 167, 167, 180, 180, 190, 190, 205, 205, 276, 276, 304, 304, 333, 333, 373, 373, 382, 382, 418, 418, 649, 649, 663, 663, 737, 737, 809, 809]}, "dispersion_cm-1": {"(ζ, 0, 0)": {"ζ = 0": [0, 0, 0, 88, 122, 122, 130, 147, 150, 164, 164, 170, 181, 204, 217, 227, 253, 293, 293, 305, 314, 324, 354, 385, 385, 388, 417, 479, 639, 646, 662, 662, 696, 802, 807, 822], "ζ = 1/2*": [45, 77, 97, 111, 120, 129, 139, 145, 153, 157, 171, 175, 185, 195, 204, 217, 237, 275, 294, 321, 336, 352, 354, 369, 387, 395, 408, 434, 632, 639, 654, 668, 707, 803, 807, 811], "ζ = 1": [62, 62, 85, 85, 94, 94, 118, 118, 148, 148, 173, 173, 182, 182, 223, 223, 245, 245, 311, 311, 353, 353, 369, 369, 383, 383, 438, 438, 640, 640, 669, 669, 750, 750, 807, 807]}, "(ζ, ζ, 0)": {"ζ = 0": [0, 0, 0, 88, 122, 122, 130, 147, 150, 164, 164, 170, 181, 204, 217, 227, 253, 293, 293, 305, 314, 324, 354, 385, 385, 388, 417, 479, 639, 646, 662, 662, 696, 802, 807, 822], "ζ = 1/4*": [40, 56, 99, 112, 120, 123, 138, 146, 152, 162, 165, 172, 197, 198, 214, 227, 236, 292, 293, 305, 309, 337, 371, 375, 382, 391, 398, 452, 648, 651, 659, 676, 679, 802, 807, 809], "ζ = 1/2": [79, 79, 100, 100, 115, 115, 135, 135, 167, 167, 180, 180, 190, 190, 205, 205, 276, 276, 304, 304, 333, 333, 373, 373, 382, 382, 418, 418, 649, 649, 663, 663, 737, 737, 809, 809]}, "(0, 0, ζ)": {"ζ = 0": [0, 0, 0, 88, 122, 122, 130, 130, 155, 164, 164, 170, 181, 181, 217, 253, 266, 293, 293, 305, 314, 314, 324, 385, 385, 388, 449, 479, 646, 646, 662, 662, 696, 790, 802, 807], "ζ = 1/2*": [38, 38, 67, 95, 104, 104, 129, 129, 136, 159, 159, 166, 190, 190, 217, 242, 261, 261, 285, 323, 329, 340, 340, 383, 384, 384, 443, 462, 642, 642, 666, 666, 715, 778, 803, 809], "ζ = 1": [62, 62, 85, 85, 94, 94, 118, 118, 148, 148, 173, 173, 182, 182, 223, 223, 245, 245, 311, 311, 353, 353, 369, 369, 383, 383, 438, 438, 640, 640, 669, 669, 750, 750, 807, 807]}}, "density_of_states": {"bin_width_cm-1": 50, "percent_of_modes": [2, 7, 14, 16, 6, 7, 8, 12, 5, 1, 0, 0, 5, 6, 2, 2, 6]}, "mean_frequency_cm-1": 338, "mean_frequency_by_element_cm-1": {"La": 137, "Nb": 261, "O": 408}, "debye_temperature_of_the_mean_frequency_K": 649, "widest_gap_cm-1": 151, "branch_groups": [{"branches": 28, "range_cm-1": [0, 479], "kinetic_energy_percent": {"O": 61, "La": 21, "Nb": 17}}, {"branches": 8, "range_cm-1": [630, 822], "kinetic_energy_percent": {"O": 85, "Nb": 15}}], "zero_point_energy_meV_per_atom": 63.0, "vibrational_free_energy_meV_per_atom": {"50 K": 63, "100 K": 61, "200 K": 49, "298 K": 30, "600 K": -65, "1000 K": -246}, "vibrational_entropy_J_per_K_mol_atoms": {"50 K": 1.8, "100 K": 6.2, "200 K": 15.0, "298 K": 22.2, "600 K": 37.2, "1000 K": 49.4}, "isochoric_heat_capacity_J_per_K_mol_atoms": {"50 K": 3.8, "100 K": 9.4, "200 K": 16.0, "298 K": 19.5, "600 K": 23.2, "1000 K": 24.3}, "isochoric_specific_heat_at_298_K_J_per_g_K": 0.395, "mean_on_site_force_constant_N_per_m": {"La": 187, "Nb": 649, "O": 202}, "rms_displacement_along_one_axis_at_298_K_Å": {"La": 0.08, "Nb": 0.088, "O": 0.109}, "rms_displacement_along_one_axis_at_0_K_Å": {"La": 0.033, "Nb": 0.036, "O": 0.061}, "rms_displacement_by_axis_at_298_K_Å": {"La": {"c": 0.071, "perpendicular to c": 0.084}, "Nb": {"c": 0.106, "perpendicular to c": 0.077}, "O": {"c": 0.1, "perpendicular to c": 0.112}}}, "measured": ["Measured on LaNbO4 (C2/c): highest zone-centre phonon 803 cm⁻¹ (at room temperature, by Raman spectroscopy, on a polycrystal).", "Measured on LaNbO4 (monoclinic fergusonite, C2/c): highest zone-centre phonon 803.4 cm⁻¹ (powder, 300 K, Raman spectroscopy)."], "ground_state": {"method": "r²SCAN", "program": "dft", "energy_above_hull_meV_per_atom": 0, "magnetic_order": "none"}, "notes_on_the_results": {"notes": ["The zone's boundary is listed only where a wave doubles the cell. The softest mode there has 43% of its kinetic energy on Nb, 31% on La and 27% on O. O moves furthest."]}, "run_times": {"this_property": ["r²SCAN single point, 43 runs: from 10 s (12 atoms, 72 k-points) to 42 s (24 atoms, 36 k-points) on 4 vCPUs (AMD EPYC), summing to 23 min.", "r²SCAN DFPT permittivity and Born charges with their ground state (12 atoms, 75 k-points, further k-points of its own for the field's response): 6 s on 16 vCPUs (AMD EPYC).", "phonopy, phonon spectrum and thermal properties from given force constants (12 atoms): 6 s on 4 vCPUs (AMD EPYC).", "phonopy, phonon density of states from given force constants (12 atoms): 4 s on 4 vCPUs (AMD EPYC).", "phonopy, phonon dispersion from given force constants (12 atoms): 2 s on 4 vCPUs (AMD EPYC).", "Together these used 94 vCPU-minutes."]}}